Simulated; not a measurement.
{"formula": "CsBa2Fe2F11", "space_group": "I4/mmm", "property": "refractive index and optical absorption", "method": {"name": "r²SCAN+U by independent particles, moved to HSE06's gap, without excitons, local fields, phonons or spin–orbit coupling", "program": "dft", "known_error": "We have no test on magnets, and in our tests on 54 other crystals with direct gaps over 1.2 eV, it missed the refractive index measured below the gap by 3% on average."}, "notes": ["In a magnet one shift for all transitions is crude, and those within an ion's own shell, which colour many such crystals, are missing.", "The onsets share the error of HSE06's gap. In our tests on 44 magnetic insulators of 3d metals, HSE06 missed the measured gap, mostly an edge of absorption, by 0.7 eV on average, and was usually too wide.", "Coordinates of k are in the reciprocal axes of the conventional cell.", "The remaining notes are on the crystal's structure and ground state.", "In our tests on five chlorides and bromides, the gap in r²SCAN with a U was up to 1.5 eV too narrow. We have tested no fluoride, whose gap may be several eV too narrow.", "r²SCAN+U can choose the wrong magnetic order, or give one to a crystal that really has none."], "structure": {"cell": {"a": 5.985, "c": 15.592}, "sites": [["Cs", "2a", 0, 0, 0], ["Ba", "4d", 0, 0.5, 0.25], ["Fe", "4e", 0, 0, 0.3761], ["F", "2b", 0, 0, 0.5], ["F", "4e", 0, 0, 0.2503], ["F", "16m", 0.2272, 0.2272, 0.3652]], "relaxed_in": "r²SCAN+U (U = 2.5 eV on Fe)", "starting_structure": "a calculated one, made by putting other elements into a structure from the Materials Project or the Crystallography Open Database and relaxing it with the learned potential PET-OMat"}, "values": {"refractive_index_at_long_wavelengths": 1.51, "electronic_permittivity": 2.28, "refractive_index_at_589_nm": 1.52, "birefringence_at_long_wavelengths": 0.003, "birefringence_at_589_nm": 0.002, "abbe_number": 57, "onset_of_direct_absorption_at_1_per_μm_eV": 5.23, "onset_above_band_gap_eV": 0.08, "onset_of_direct_absorption_at_10_per_μm_eV": 6.27, "direct_absorption_at_589_nm_per_μm": 0, "efficiency_of_an_ideal_solar_cell_0.5_μm_thick_by_direct_absorption_percent": 0.0}, "ground_state": {"method": "r²SCAN+U", "program": "dft", "energy_above_hull_meV_per_atom": 0, "magnetic_order": "antiferromagnetic"}, "notes_on_the_results": {"notes": ["Every transition is moved up by 1.34 eV, which makes the least direct gap 5.16 eV, as in HSE06. That is also its band gap, to within 0.02 eV.", "The transition across r²SCAN+U's least direct gap, at the zone-boundary point k = (0, 0, 1), is forbidden or nearly so: its Kane energy 2|p|²/m is under 0.01 eV. No transition at that point up to 3.0 eV higher has a mean Kane energy of 1 eV.", "Some polarisation reaches 1 per μm at 5.21 eV, and each has done so by 5.49 eV. But they don't all reach it at once until 6.20 eV. By axis, it is first reached at 5.48 eV across c and 5.21 eV along c.", "Up to 12 eV, the mean ε₂, smoothed by 0.1 eV, has peaks of 1.6 at 6.7 eV, 1.1 at 7.6 eV and 1.5 at 9.0 eV."]}, "run_times": {"this_property": ["HSE06 single point with band energies (16 atoms, 32 k-points, bands at 2 k-points, spin-polarised): 32 s on 16 vCPUs (AMD EPYC).", "r²SCAN+U single point with independent-particle optics (16 atoms, 147 k-points, 145 bands, k·p interpolation between the k-points, spin-polarised): 5.5 min on 4 vCPUs (Intel Xeon).", "r²SCAN+U single point with independent-particle optics (16 atoms, 147 k-points, 1 k-point for the optics, 51 empty bands, spin-polarised): 3.9 min on 4 vCPUs (Intel Xeon).", "Together these used 46 vCPU-minutes."]}}